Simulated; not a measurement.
{"material": "amorphous SiO₂/largely crystalline HfO₂ with an oxide layer of 75% Be and 25% Ta", "family": "dipole layers between amorphous silica and largely crystalline hafnia", "design": {"dopant": "Be", "codopant": "Ta", "share": 25}, "added_cations_1e14_per_cm2": {"Be": 5.44, "Ta": 1.81}, "method": "Learned potentials made this structure. NEP89 quenched the two films, and PET-MAD relaxed them, and then, with every mass set to 25 u, melted the middle of the stack at 5000 K, held it at 3200 K for 4.5 ps, cooled it to 1400 K in 9 ps and then to 100 K, and relaxed it. r²SCAN at 500 eV (PAW, Γ point, dipole correction) then relaxed it for up to 12 steps, towards 0.12 eV/Å. Atoms tagged 0 stayed where the potentials put them, and those tagged 2 moved as one body. The undoped stacks' and crystalline oxides' values were calculated beforehand in the DFT code, with the same PAW files. A threshold shift is the vacuum step of a blank, which is the same stack with a layer of HfO₂, less this stack's.", "check_against_measurements": "This method missed its check: for six elements, differences between mean shifts were 0.32 V off, where 0.25 was allowed and predicting no change gives 0.44. That supports a large change's direction, and not its size. The other quantities are unchecked. No measured shift was compared for Be.", "limits": "There is no silicon channel, gate metal or fixed charge, and the layer was put at the interface by hand. The potentials have no explicit long-range electrostatics. PET-MAD's energies favour large dipoles more than r²SCAN's do, so it probably exaggerates differences between layers. The slab's free faces can set its gap. The melt's height is fixed by an assumed volume for each oxide, which the added thickness mostly repeats.", "note": "This is one small glass. Its step scatters from glass to glass by 0.6 to 1.2 V, depending on the layer, so only the mean of many is a prediction. A state's shares are as the DFT code divides it among the atoms, and another division would give other shares.", "zero_of_the_shifts": "The blank only adds HfO₂ to HfO₂, which should shift nothing, yet its vacuum step lies 0.26 ± 0.05 V from that of the stack with no layer, for an unknown cause. So the zero of these shifts is unsure by about that much, and those from the blank were mostly more negative than the measured ones.", "threshold_shift_of_all_cells_V": {"mean": 0.172, "standard_error": 0.075, "cells": 128, "mean_from_the_stack_with_no_layer": 0.437}, "r2SCAN": {"vacuum_step_hafnia_less_silica_eV": -2.455, "slab_gap_eV": 4.042, "highest_filled_state_shares": {"Si": 0.01, "O": 0.94, "Hf": 0.04, "Be": 0.01, "Ta": 0.0}, "lowest_empty_state_shares": {"Si": 0.0, "O": 0.39, "Hf": 0.61, "Be": 0.0, "Ta": 0.0}, "threshold_shift_V": 0.433, "largest_force_left_eV_per_angstrom": 0.08, "dopants": {"Be": {"effective_coordination_number": 3.42, "oxygen_bond_angstrom": 1.592, "share_of_its_oxygens_on_Si": 0.31, "share_of_its_oxygens_on_Hf": 0.62}, "Ta": {"effective_coordination_number": 4.58, "oxygen_bond_angstrom": 1.91, "share_of_its_oxygens_on_Si": 0.3, "share_of_its_oxygens_on_Hf": 0.5}}, "Si_O_Si_bridges": 42, "oxygens_on_one_Si": 12, "O_O_bonds": 0}, "structure_from_the_learned_potentials": {"cell_angstrom": [10.5, 10.5, 28.0], "elements": "Si O Si O Si O Si Si O O O Si O Si O O O Si O O O O Si O Si O O O O Si O O O O O O Si Si Si Si Si O O O O O Si O O O O O O O O O Si O O O Si Si O O O Si O Si O O Si Si O O Hf Hf O O Hf O Hf O O O O Hf Hf O Hf O Hf O O Hf O O O O O Hf O Hf O O O O Hf O O O O Hf O O Hf O O Hf Hf O O Hf O Hf Hf O Hf O O O Hf O O O Hf O O O O O O Hf Hf O Be O O O O Be Be O Be Be O O O O Ta O Ta O Be", "tags": "0101000011111101111111011001100100101110100001111000001000010100110100101212211221211221122211122111212111112212111122111222121212212212221212221111111111111111111", "positions_angstrom": [[3.743, 9.258, 7.213], [4.57, 7.46, 13.869], [0.996, 9.025, 6.372], [2.84, 1.733, 10.136], [5.669, 6.847, 7.379], [3.729, 0.395, 7.427], [1.188, 6.043, 6.052], [9.689, 3.949, 5.821], [8.056, 7.812, 10.76], [5.793, 7.103, 11.611], [8.429, 2.951, 9.845], [8.72, 1.437, 9.35], [1.325, 7.464, 10.25], [4.254, 3.67, 12.702], [6.398, 7.084, 8.804], [10.37, 4.62, 9.996], [1.443, 1.024, 12.384], [8.92, 4.197, 10.692], [2.723, 3.603, 13.132], [1.77, 8.352, 12.78], [6.813, 1.451, 12.796], [9.948, 1.743, 13.583], [3.985, 4.706, 6.174], [9.463, 2.84, 17.078], [1.455, 8.828, 14.281], [5.349, 4.508, 5.248], [6.988, 3.467, 7.082], [8.182, 0.535, 10.66], [0.021, 1.569, 10.571], [10.188, 5.199, 8.487], [9.614, 4.097, 7.448], [9.263, 5.31, 14.662], [8.946, 6.193, 8.771], [3.477, 3.138, 6.412], [4.993, 5.063, 12.998], [4.702, 2.614, 8.494], [6.31, 2.012, 14.23], [1.756, 7.06, 11.782], [4.419, 2.138, 10.054], [4.295, 1.884, 7.109], [6.747, 0.551, 11.43], [2.595, 9.152, 6.064], [4.532, 5.652, 7.424], [8.241, 4.316, 5.116], [0.747, 9.041, 7.982], [4.617, 3.298, 11.172], [4.61, 6.564, 12.562], [7.679, 5.257, 10.639], [3.272, 6.523, 11.664], [8.18, 1.117, 6.077], [0.695, 7.567, 5.705], [9.844, 1.242, 8.087], [0.072, 10.287, 5.884], [0.232, 5.026, 5.235], [1.652, 9.969, 10.237], [2.716, 5.594, 5.649], [6.854, 4.629, 5.93], [5.634, 1.477, 6.297], [7.288, 1.22, 8.488], [6.494, 9.572, 12.008], [9.772, 1.103, 6.435], [7.023, 8.066, 11.992], [5.046, 8.304, 6.877], [3.22, 8.6, 8.606], [5.443, 0.97, 10.544], [7.7, 6.605, 9.706], [6.85, 6.189, 6.44], [1.719, 8.712, 9.26], [0.929, 5.877, 7.663], [10.278, 2.436, 5.637], [1.562, 0.966, 10.761], [7.044, 1.832, 6.992], [0.771, 7.684, 15.321], [3.036, 3.11, 20.872], [5.399, 1.115, 17.384], [1.787, 6.602, 22.458], [5.891, 4.857, 22.882], [0.58, 3.65, 14.752], [2.719, 10.072, 18.724], [0.641, 4.853, 22.884], [1.788, 3.104, 22.458], [6.271, 9.778, 18.146], [8.286, 3.104, 20.872], [7.054, 1.631, 18.461], [6.362, 7.057, 18.291], [9.699, 8.352, 21.354], [7.038, 3.105, 22.459], [4.251, 4.847, 19.217], [2.97, 3.099, 18.704], [0.643, 8.353, 22.878], [4.45, 8.356, 21.354], [5.565, 10.106, 21.068], [7.468, 3.067, 14.683], [8.368, 3.129, 18.665], [2.041, 1.259, 15.058], [0.643, 1.355, 22.881], [8.285, 6.608, 20.872], [1.339, 10.124, 17.039], [3.949, 6.551, 17.208], [5.356, 5.187, 17.407], [3.084, 4.858, 22.83], [8.293, 6.541, 18.554], [0.313, 6.601, 21.068], [4.228, 1.387, 19.191], [6.309, 5.761, 15.699], [1.571, 8.226, 18.562], [8.113, 10.276, 18.756], [9.516, 1.357, 19.24], [0.316, 3.105, 21.068], [3.034, 10.104, 20.87], [9.152, 3.868, 12.261], [9.7, 4.853, 21.355], [1.788, 2.834, 17.106], [9.369, 10.253, 17.216], [10.461, 8.468, 17.152], [2.898, 9.197, 15.006], [8.335, 1.358, 22.83], [1.786, 10.103, 22.455], [2.566, 3.238, 15.134], [1.666, 1.304, 19.055], [0.858, 6.018, 12.627], [9.7, 1.355, 21.354], [5.892, 1.355, 22.884], [7.036, 6.605, 22.457], [0.757, 5.718, 14.574], [3.085, 8.355, 22.829], [2.848, 6.634, 18.777], [3.084, 1.356, 22.823], [9.158, 8.404, 19.088], [8.332, 4.856, 22.827], [4.45, 4.856, 21.355], [9.534, 4.826, 19.26], [8.335, 8.355, 22.83], [8.284, 10.106, 20.873], [0.327, 1.409, 17.513], [5.564, 3.105, 21.07], [3.035, 6.605, 20.872], [5.893, 8.358, 22.881], [1.713, 4.938, 18.764], [0.311, 10.104, 21.068], [7.208, 4.698, 18.195], [4.452, 1.355, 21.352], [7.038, 10.105, 22.459], [5.564, 6.607, 21.067], [10.447, 1.564, 12.144], [0.392, 9.978, 14.363], [10.224, 6.435, 17.588], [8.357, 7.715, 16.566], [4.181, 8.437, 19.174], [5.544, 8.383, 18.303], [0.908, 0.88, 13.955], [4.85, 2.711, 13.943], [4.278, 8.435, 14.957], [0.276, 5.268, 18.408], [7.539, 7.725, 13.522], [2.448, 5.202, 15.445], [6.055, 1.077, 15.514], [5.601, 8.582, 15.818], [6.958, 7.438, 15.315], [4.496, 3.196, 17.134], [9.216, 3.497, 14.091], [3.725, 0.062, 17.039], [2.563, 0.008, 15.901]]}, "structure_after_r2SCAN": {"cell_angstrom": [10.5, 10.5, 28.0], "elements": "Si O Si O Si O Si Si O O O Si O Si O O O Si O O O O Si O Si O O O O Si O O O O O O Si Si Si Si Si O O O O O Si O O O O O O O O O Si O O O Si Si O O O Si O Si O O Si Si O O Hf Hf O O Hf O Hf O O O O Hf Hf O Hf O Hf O O Hf O O O O O Hf O Hf O O O O Hf O O O O Hf O O Hf O O Hf Hf O O Hf O Hf Hf O Hf O O O Hf O O O Hf O O O O O O Hf Hf O Be O O O O Be Be O Be Be O O O O Ta O Ta O Be", "tags": "0101000011111101111111011001100100101110100001111000001000010100110100101212211221211221122211122111212111112212111122111222121212212212221212221111111111111111111", "positions_angstrom": [[3.743, 9.258, 7.213], [4.73, 7.567, 13.778], [0.996, 9.025, 6.372], [2.965, 1.759, 10.298], [5.669, 6.847, 7.379], [3.729, 0.395, 7.427], [1.188, 6.043, 6.052], [9.689, 3.949, 5.821], [8.121, 7.893, 10.654], [5.846, 7.28, 11.492], [8.438, 2.974, 9.874], [8.715, 1.484, 9.299], [1.349, 7.505, 10.172], [4.437, 3.797, 12.436], [6.398, 7.084, 8.804], [10.382, 4.639, 10.004], [1.47, 0.982, 12.456], [8.955, 4.214, 10.744], [2.875, 3.698, 12.701], [1.957, 8.514, 12.548], [6.94, 1.679, 12.56], [9.935, 1.694, 13.629], [3.985, 4.706, 6.174], [9.68, 2.976, 16.434], [1.733, 8.911, 14.067], [5.349, 4.508, 5.248], [6.988, 3.467, 7.082], [8.299, 0.518, 10.581], [0.161, 1.736, 10.631], [10.188, 5.199, 8.487], [9.614, 4.097, 7.448], [9.419, 5.331, 14.727], [8.946, 6.193, 8.771], [3.477, 3.138, 6.412], [5.156, 5.171, 12.83], [4.702, 2.614, 8.494], [6.398, 2.147, 13.998], [1.844, 7.143, 11.668], [4.521, 2.124, 10.031], [4.295, 1.884, 7.109], [6.857, 0.616, 11.332], [2.595, 9.152, 6.064], [4.532, 5.652, 7.424], [8.241, 4.316, 5.116], [0.747, 9.041, 7.982], [4.93, 3.365, 10.983], [4.716, 6.674, 12.461], [7.733, 5.312, 10.699], [3.346, 6.563, 11.612], [8.18, 1.117, 6.077], [0.695, 7.567, 5.705], [9.844, 1.242, 8.087], [0.072, 10.287, 5.884], [0.232, 5.026, 5.235], [1.656, 10.061, 10.187], [2.716, 5.594, 5.649], [6.854, 4.629, 5.93], [5.634, 1.477, 6.297], [7.288, 1.22, 8.488], [6.632, 9.697, 12.042], [9.772, 1.103, 6.435], [7.116, 8.187, 11.882], [5.046, 8.304, 6.877], [3.22, 8.6, 8.606], [5.512, 0.917, 10.472], [7.713, 6.618, 9.695], [6.85, 6.189, 6.44], [1.73, 8.783, 9.24], [0.929, 5.877, 7.663], [10.278, 2.436, 5.637], [1.626, 1.023, 10.823], [7.044, 1.832, 6.992], [1.285, 7.712, 15.12], [3.4, 3.366, 20.432], [5.71, 1.311, 17.063], [2.151, 6.858, 22.018], [6.254, 5.112, 22.442], [0.796, 3.736, 14.3], [3.02, 10.248, 18.362], [1.004, 5.109, 22.445], [2.152, 3.36, 22.018], [6.633, 10.036, 17.757], [8.649, 3.36, 20.432], [7.404, 1.903, 18.035], [6.722, 7.29, 17.698], [10.063, 8.608, 20.914], [7.401, 3.36, 22.019], [4.621, 5.09, 18.814], [3.277, 3.341, 18.294], [1.007, 8.609, 22.438], [4.814, 8.612, 20.914], [5.928, 10.362, 20.629], [7.456, 3.226, 14.58], [8.747, 3.358, 18.176], [1.904, 1.412, 15.043], [1.006, 1.611, 22.441], [8.648, 6.863, 20.432], [1.633, 10.261, 16.795], [4.244, 6.629, 16.734], [5.674, 5.3, 17.003], [3.447, 5.114, 22.39], [8.634, 6.776, 18.127], [0.677, 6.857, 20.629], [4.578, 1.625, 18.816], [6.623, 5.885, 15.31], [1.898, 8.393, 18.211], [8.476, 10.549, 18.319], [9.888, 1.651, 18.774], [0.679, 3.361, 20.628], [3.398, 10.36, 20.43], [9.202, 3.857, 12.313], [10.064, 5.108, 20.915], [2.018, 3.234, 16.748], [9.668, 10.517, 16.768], [10.744, 8.708, 16.698], [3.152, 9.474, 14.692], [8.698, 1.614, 22.39], [2.15, 10.359, 22.015], [2.734, 3.357, 14.695], [2.03, 1.568, 18.576], [0.869, 6.204, 12.534], [10.064, 1.611, 20.914], [6.256, 1.61, 22.444], [7.4, 6.861, 22.017], [0.872, 5.794, 14.441], [3.448, 8.61, 22.389], [3.222, 6.877, 18.343], [3.448, 1.612, 22.383], [9.499, 8.654, 18.656], [8.695, 5.112, 22.387], [4.814, 5.112, 20.915], [9.901, 5.028, 18.816], [8.699, 8.611, 22.39], [8.648, 10.362, 20.433], [0.736, 1.643, 16.971], [5.928, 3.361, 20.63], [3.399, 6.861, 20.432], [6.257, 8.613, 22.441], [2.062, 5.205, 18.435], [0.675, 10.36, 20.628], [7.549, 4.92, 17.822], [4.816, 1.61, 20.913], [7.402, 10.361, 22.019], [5.927, 6.863, 20.627], [10.494, 1.684, 12.175], [0.504, 9.874, 14.395], [10.548, 6.642, 17.168], [8.708, 7.945, 16.171], [4.539, 8.669, 18.668], [5.839, 8.64, 17.556], [0.807, 0.853, 13.939], [4.902, 2.81, 13.733], [4.454, 8.592, 14.817], [0.647, 5.538, 18.034], [7.687, 7.824, 13.382], [2.681, 5.264, 15.039], [6.191, 1.068, 15.154], [5.691, 8.703, 15.8], [7.133, 7.619, 15.164], [4.819, 3.366, 16.783], [9.313, 3.521, 14.192], [3.974, 0.34, 16.688], [2.78, 0.184, 15.653]]}, "run_times": ["melt and quench of 2 cells with the learned potential PET-MAD, 64 runs (163 atoms): 3,108 to 7,064 s each on 4 vCPUs (AMD EPYC).", "r²SCAN relaxation, 128 runs (163 atoms): 104 to 1,560 s each on 16 vCPUs (AMD EPYC, Intel Xeon).", "HSE06 single point, 4 runs (163 atoms): 369 to 661 s each on 16 vCPUs (AMD EPYC, Intel Xeon)."]}